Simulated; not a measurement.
{"subject": "A step of wet etching: the Si–Sb bond of SiH₂(OH)–SbH₂, attacked in water by OH⁻ with N(CH₃)₄⁺, with 3 further water molecules", "context": "The cluster is a free molecule that stands for one site of antimony-doped silicon, with no lattice to hold it. The etchant is met in concentrated TMAH. Clusters and etchants are crossed systematically, so this needn't be a workable etch, and one step's rate isn't a film's etch rate.", "cluster_smiles": "O[SiH2:1][SbH2:2]", "etchant_smiles": "[OH-:3].C[N+](C)(C)C", "numbered_atoms": "1 is the centre, 2 leaves it, and 3 or an atom like it attacks. Protons on N, O, S and halogens are free to move, so the names are of the starting forms.", "total_charge": 0, "method": {"search": "A learned potential (OrbMol-v2), with a correction for the solvent that we fitted to DFT, searched at random for the complexes, intermediates and saddles, with protons passing directly or by way of the other molecules. It kept only paths on which the named etchant breaks the named bond, though a water may bind the centre too, and which leave the cluster's other bonds whole. So an attack by another of the molecules, on another bond or on a capping group may be faster. Most of that search ran on a quicker network that we taught to copy the potential, which then refined the lowest. All structures are closed shells, so no path by way of radicals, or of the solid's own electrons and holes, was searched.", "structures_and_vibrations": "B3LYP-D4 in PySCF, in a C-PCM continuum of water with SMD's radii (but at least 2 Å for metals), then converged the lowest candidates, followed each saddle downhill to both its ends by relaxations in short steps, and gave the vibrations, by differences of its forces. Its basis is def2-SVP on H to F, and def2-TZVP on heavier atoms without the main groups' f functions, with diffuse functions on N, chalcogens and halogens. Every structure, vibration and energy here is from DFT or beyond. ", "energies": "Final energies are single points by PySCF, in the def2-TZVPD basis with density fitting, in SMD's continuum of water at 25 °C, with SMD18's radii for Br and I and at least 2 Å for each metal. Elements past Kr have def2's scalar-relativistic core potentials, and there is no other relativity, no spin–orbit coupling and no counterpoise correction. The second continuum is C-PCM, with 1.2 times the van der Waals radii (1.32 Å for H, and at least 2.4 Å for metals) and no surface tensions. The values in a vacuum are on the same structures. There most ions with two or more negative charges don't bind their last electrons, which only the basis holds in. CCSD(T) is a composite estimate of its basis limit in a vacuum, with ωB97M-V's solvation energy added: Hartree–Fock in quadruple zeta, MP2's correlation extrapolated from triple and quadruple zeta (both by PySCF), and Psi4's DLPNO-CCSD(T) less its local MP2 in triple zeta, with its normal cut-offs, but for a tight one on pairs and looser ones on triples. The bases are jun-cc-pV(n+d)Z for H, B to F and Al to Cl, cc-pwCVnZ for the d block, and aug-cc-pwCVnZ less its highest diffuse shell for the heavier p block, with core potentials from Cu on. The d block's outer cores and the heavier p block's d shells are correlated, and other cores are frozen. On 14 small reactions of ours, the local approximation was 0.014 eV (0.6% of their mean size) from canonical CCSD(T) on average, and at most 0.04 eV (3%), and bound every complex a little too weakly.", "charges_and_bond_orders": "Charges, Wiberg's bond orders (both in intrinsic atomic orbitals) and frontier levels are ωB97M-V's in SMD. Atoms are numbered by their lines in that point's own structure, and angles are in degrees.", "free_energies": "A free energy adds to each method's energy the zero-point and thermal terms of a rigid rotor and harmonic oscillator, with Grimme's free-rotor entropy for soft modes, at 1 mol/L. Each state is the lowest arrangement that was found for it, with no symmetry number or entropy of conformers, so values are for one bond. Changes of conformer and of hydrogen bonds, the moves of protons away from an intermediate's centre or within the reactants' and products' complexes, and a metal's uptake of water are all taken to be fast.", "barriers_and_rates": "The barrier is the largest rise in free energy along the path, from the separate reactants, their complex, or any intermediate that is reached before that rise's top. B3LYP-D4, with estimated thermal terms, judges which minima off the path are so reached. But where such a minimum seemed deep enough to raise the barrier, and its way in lay within about 30 kJ/mol of that top, ωB97M-V at 25 °C settles it for all methods. Every method's barrier is along the path that is lowest by ωB97M-V, which needn't be its own lowest. Rates are Eyring's, with no tunnelling or recrossing. The continuum is that of pure water at 25 °C at every temperature, which is a rough stand-in for a hot or concentrated bath, and its own entropy is counted in the energy. Bringing molecules together costs a gas's entropy here, so a barrier from the separate reactants probably grows too fast with temperature, by roughly 15 kJ/mol in 100 K, and these rates give no reliable activation energy."}, "known_errors": "These calculations missed their check against measurements, in every method. On 31 measured rates of molecules in water, ωB97M-V's barriers are 13 kJ/mol (17%) off on average, which is over a hundredfold in rate. It orders 49 of 53 clearly different pairs of molecules' rates rightly, but its differences are about as far off as the measured ones are large. Against 19 etch rates of Si, Ge and their compounds, each taken as one site's barrier, it's 27 kJ/mol (30%) off, and orders only 16 of 21 clear pairs rightly, so it doesn't predict selectivities. Its 22 activation energies are 30 kJ/mol (51%) too low on average. No molecule tested an oxidation, fluoride's attack on Si, or any bond of Si or Ge but Si–O, and nothing tested HfO₂, ZrO₂, a low-k film or any III–V compound but AlN. Water's own path also runs in such a bath, so a barrier above water's doesn't mean that this etchant slows the step. In our own tests, three new searches in place of the one, with an earlier and less thorough way of following them up, moved 102 barriers by 4 kJ/mol (6%) on average, 13 of them by over 10, and by at most 26. Converging and vibrating the structures again in a triple-zeta basis on every atom moved 21 smaller cases' barriers by 1.2 kJ/mol (1.4%) on average, and by at most 4. The forces leave out the grid's response. Adding it, on a finer grid, moved 34 structures' free energies by 0.3 kJ/mol on average (0.4% of a typical barrier), and by at most 3.", "separate_reactants": {"about": "The zero of every level is the cluster alone at 1 mol/L, and the etchant together with its waters at 1 mol/L, each in the continuum. That leaves out the coming together of C₄H₁₂N⁺ and OH⁻ from a dilute bath, whose free energy is +6 kJ/mol by ωB97M-V at 1 mol/L, from three waters round each.", "cluster": {"centre": "Si2", "centre's_charge": 0.86, "centre's_neighbours": [{"atoms": "Si2–Sb3", "group": "SbH₂, which leaves", "length_ang": 2.596, "bond_order": 0.99, "charge": 0.19}, {"atoms": "Si2–O1", "group": "OH", "length_ang": 1.67, "bond_order": 0.74, "charge": -0.91, "hydrogen_bonds_accepted": 0, "angle_from_the_leaving_atom": 115}, {"atoms": "Si2–H5", "group": "H", "length_ang": 1.489, "bond_order": 0.9, "charge": -0.18, "angle_from_the_leaving_atom": 109}, {"atoms": "Si2–H6", "group": "H", "length_ang": 1.483, "bond_order": 0.92, "charge": -0.16, "angle_from_the_leaving_atom": 111}], "highest_filled_eV": -8.729, "lowest_empty_eV": 1.001}, "etchant_with_its_waters": {"molecules": "C₄H₁₂N⁺ + OH⁻ + 3 H₂O", "highest_filled_eV": -9.823}}, "mechanism": "direct: no adduct of the new group was found to lie on the path", "lowest_path_found": [{"point": "the reactants' complex", "molecules": "C₄H₁₂N⁺ + SbSiH₄O⁻ + 4 H₂O", "free_energy_at_25_C_kJ_per_mol": {"ωB97M-V": -17.5, "PBE0-D3(BJ)": -18.8, "r²SCAN-D4": -20.1, "LC-ωPBE-D3(BJ)": -16.5, "ωB97M-V in C-PCM": -25.7}, "energy_without_thermal_terms_by_ωB97M-V_kJ_per_mol": -78.8, "centre": "Si2", "centre's_charge": 0.87, "centre's_neighbours": [{"atoms": "Si2–Sb3", "group": "SbH₂, which leaves", "length_ang": 2.618, "bond_order": 0.93, "charge": 0.09}, {"atoms": "Si2–O1", "group": "O", "length_ang": 1.611, "bond_order": 0.9, "charge": -1.03, "hydrogen_bonds_accepted": 3, "angle_from_the_leaving_atom": 111}, {"atoms": "Si2–H14", "group": "H", "length_ang": 1.498, "bond_order": 0.88, "charge": -0.21, "angle_from_the_leaving_atom": 106}, {"atoms": "Si2–H15", "group": "H", "length_ang": 1.497, "bond_order": 0.88, "charge": -0.2, "angle_from_the_leaving_atom": 109}]}, {"point": "saddle 1", "what": "Between the two ends of its descents, Si2–O4 forms, Si2–Sb3 breaks, H13 moves from O12 to O1 and H36 moves from O4 to O12.", "unstable_mode_per_cm": "419i", "that_mode_mostly_changes": ["O12–H36", "O4–H36"], "free_energy_at_25_C_kJ_per_mol": {"ωB97M-V": 39.2, "PBE0-D3(BJ)": 38.1, "r²SCAN-D4": 33.1, "LC-ωPBE-D3(BJ)": 40.4, "ωB97M-V in C-PCM": 20.2}, "energy_without_thermal_terms_by_ωB97M-V_kJ_per_mol": -20.8, "centre": "Si2", "centre's_charge": 0.98, "centre's_neighbours": [{"atoms": "Si2–Sb3", "group": "SbH₂, which leaves", "length_ang": 2.698, "bond_order": 0.81, "charge": -0.05}, {"atoms": "Si2–O1", "group": "OH", "length_ang": 1.668, "bond_order": 0.72, "charge": -0.89, "hydrogen_bonds_accepted": 1, "angle_from_the_leaving_atom": 92}, {"atoms": "Si2–O4", "group": "OH₂", "length_ang": 2.112, "bond_order": 0.28, "charge": -0.8, "hydrogen_bonds_accepted": 0, "angle_from_the_leaving_atom": 177}, {"atoms": "Si2–H14", "group": "H", "length_ang": 1.485, "bond_order": 0.87, "charge": -0.2, "angle_from_the_leaving_atom": 95}, {"atoms": "Si2–H15", "group": "H", "length_ang": 1.481, "bond_order": 0.87, "charge": -0.19, "angle_from_the_leaving_atom": 99}], "other_changing_bonds": [{"atoms": "O4–H36", "length_ang": 1.123, "bond_order": 0.52}, {"atoms": "O12–H36", "length_ang": 1.326, "bond_order": 0.34}], "other_imaginary_modes_counted_as_real_per_cm": ["14i"]}, {"point": "intermediate 1", "what": "an intermediate with the bond broken and a new group on the centre", "molecules": "C₄H₁₂N⁺ + SiH₄O₂ + SbH₂⁻ + 3 H₂O", "free_energy_at_25_C_kJ_per_mol": {"ωB97M-V": -56.5, "PBE0-D3(BJ)": -46.6, "r²SCAN-D4": -48.2, "LC-ωPBE-D3(BJ)": -45.7, "ωB97M-V in C-PCM": -76.7}, "energy_without_thermal_terms_by_ωB97M-V_kJ_per_mol": -114.6, "centre": "Si2", "centre's_charge": 1.36, "centre's_neighbours": [{"atoms": "Si2–Sb3", "group": "SbH₂, which leaves", "length_ang": 4.472, "bond_order": 0, "charge": -0.57}, {"atoms": "Si2–O1", "group": "OH", "length_ang": 1.64, "bond_order": 0.79, "charge": -0.94, "hydrogen_bonds_accepted": 0, "angle_from_the_leaving_atom": 106}, {"atoms": "Si2–O11", "group": "OH", "length_ang": 1.659, "bond_order": 0.73, "charge": -0.88, "hydrogen_bonds_accepted": 2, "angle_from_the_leaving_atom": 44}, {"atoms": "Si2–H14", "group": "H", "length_ang": 1.481, "bond_order": 0.87, "charge": -0.21, "angle_from_the_leaving_atom": 140}, {"atoms": "Si2–H15", "group": "H", "length_ang": 1.478, "bond_order": 0.89, "charge": -0.19, "angle_from_the_leaving_atom": 71}]}, {"point": "saddle 2", "what": "Between the two ends of its descents, H34 moves from O11 to Sb3.", "unstable_mode_per_cm": "1234i", "that_mode_mostly_changes": ["O11–H34", "Sb3–H34"], "free_energy_at_25_C_kJ_per_mol": {"ωB97M-V": -29.5, "PBE0-D3(BJ)": -27.2, "r²SCAN-D4": -37.5, "LC-ωPBE-D3(BJ)": -23.1, "ωB97M-V in C-PCM": -45.8}, "energy_without_thermal_terms_by_ωB97M-V_kJ_per_mol": -80.2, "centre": "Si2", "centre's_charge": 1.35, "centre's_neighbours": [{"atoms": "Si2–Sb3", "group": "SbH₃, which leaves", "length_ang": 4.307, "bond_order": 0, "charge": -0.18}, {"atoms": "Si2–O1", "group": "OH", "length_ang": 1.655, "bond_order": 0.75, "charge": -0.94, "hydrogen_bonds_accepted": 0, "angle_from_the_leaving_atom": 116}, {"atoms": "Si2–O11", "group": "O", "length_ang": 1.625, "bond_order": 0.83, "charge": -0.97, "hydrogen_bonds_accepted": 3, "angle_from_the_leaving_atom": 41}, {"atoms": "Si2–H14", "group": "H", "length_ang": 1.491, "bond_order": 0.85, "charge": -0.23, "angle_from_the_leaving_atom": 134}, {"atoms": "Si2–H15", "group": "H", "length_ang": 1.487, "bond_order": 0.87, "charge": -0.22, "angle_from_the_leaving_atom": 71}], "other_changing_bonds": [{"atoms": "Sb3–H34", "length_ang": 1.95, "bond_order": 0.62}, {"atoms": "O11–H34", "length_ang": 1.324, "bond_order": 0.32}]}, {"point": "the products' complex", "molecules": "C₄H₁₂N⁺ + SiH₃O₂⁻ + SbH₃ + 3 H₂O", "free_energy_at_25_C_kJ_per_mol": {"ωB97M-V": -84.7, "PBE0-D3(BJ)": -69.2, "r²SCAN-D4": -78.0, "LC-ωPBE-D3(BJ)": -77.3, "ωB97M-V in C-PCM": -84.0}, "energy_without_thermal_terms_by_ωB97M-V_kJ_per_mol": -137.3, "centre": "Si2", "centre's_charge": 1.33, "centre's_neighbours": [{"atoms": "Si2–Sb3", "group": "SbH₃, which leaves", "length_ang": 4.287, "bond_order": 0, "charge": 0.33}, {"atoms": "Si2–O1", "group": "OH", "length_ang": 1.669, "bond_order": 0.71, "charge": -0.96, "hydrogen_bonds_accepted": 0}, {"atoms": "Si2–O10", "group": "O", "length_ang": 1.6, "bond_order": 0.95, "charge": -1.09, "hydrogen_bonds_accepted": 2}, {"atoms": "Si2–H14", "group": "H", "length_ang": 1.493, "bond_order": 0.85, "charge": -0.23}, {"atoms": "Si2–H15", "group": "H", "length_ang": 1.5, "bond_order": 0.83, "charge": -0.25}]}], "barrier": {"at_25_C_kJ_per_mol": {"ωB97M-V": 56.7, "PBE0-D3(BJ)": 56.9, "r²SCAN-D4": 53.1, "LC-ωPBE-D3(BJ)": 56.9, "ωB97M-V in C-PCM": 45.9}, "range_over_the_methods_kJ_per_mol": 11.0, "that_range_as_percent_of_ωB97M-V's_barrier": 19, "by_ωB97M-V_it_runs": "from the reactants' complex to saddle 1", "its_parts_by_ωB97M-V_kJ_per_mol": {"energy_in_a_vacuum": 43.2, "the_continuum": 14.8, "zero_point_energy": -5.6, "thermal_enthalpy": -4.3, "minus_T_times_entropy": 8.7}, "the_same_rise_by_the_structures'_B3LYP-D4_kJ_per_mol": 68.3}, "rates": [{"celsius": 25, "barrier_by_ωB97M-V_kJ_per_mol": 56.7, "log10_of_the_rate_per_second_with_1_mol_per_L_of_etchant_with_its_parts_together": {"ωB97M-V": 2.9, "PBE0-D3(BJ)": 2.8, "r²SCAN-D4": 3.5, "LC-ωPBE-D3(BJ)": 2.8, "ωB97M-V in C-PCM": 4.8}}, {"celsius": 80, "barrier_by_ωB97M-V_kJ_per_mol": 57.9, "log10_of_the_rate_per_second_with_1_mol_per_L_of_etchant_with_its_parts_together": {"ωB97M-V": 4.3, "PBE0-D3(BJ)": 4.3, "r²SCAN-D4": 4.8, "LC-ωPBE-D3(BJ)": 4.3, "ωB97M-V in C-PCM": 5.9}}], "another_path": {"mechanism": "associative: the centre takes a new group, and the bond breaks afterwards", "points": ["the reactants' complex", {"point": "saddle 3", "what": "Between the two ends of its descents, Si2–O4 forms.", "unstable_mode_per_cm": "118i", "that_mode_mostly_changes": ["Si2–O4"], "free_energy_at_25_C_kJ_per_mol": {"ωB97M-V": 42.7, "PBE0-D3(BJ)": 42.4, "r²SCAN-D4": 41.6, "LC-ωPBE-D3(BJ)": 44.9, "ωB97M-V in C-PCM": 32.1}, "energy_without_thermal_terms_by_ωB97M-V_kJ_per_mol": -29.2, "centre": "Si2", "centre's_charge": 0.88, "centre's_neighbours": [{"atoms": "Si2–Sb3", "group": "SbH₂, which leaves", "length_ang": 2.593, "bond_order": 0.94, "charge": 0.13}, {"atoms": "Si2–O1", "group": "OH", "length_ang": 1.667, "bond_order": 0.75, "charge": -0.93, "hydrogen_bonds_accepted": 0, "angle_from_the_leaving_atom": 118}, {"atoms": "Si2–O4", "group": "OH", "length_ang": 2.497, "bond_order": 0.15, "charge": -0.93, "hydrogen_bonds_accepted": 2, "angle_from_the_leaving_atom": 75}, {"atoms": "Si2–H14", "group": "H", "length_ang": 1.507, "bond_order": 0.85, "charge": -0.23, "angle_from_the_leaving_atom": 104}, {"atoms": "Si2–H15", "group": "H", "length_ang": 1.486, "bond_order": 0.88, "charge": -0.19, "angle_from_the_leaving_atom": 115}], "other_imaginary_modes_counted_as_real_per_cm": ["8i"]}, {"point": "intermediate 2", "what": "an adduct", "molecules": "C₄H₁₂N⁺ + SbSiH₆O₂⁻ + 3 H₂O", "free_energy_at_25_C_kJ_per_mol": {"ωB97M-V": 9.8, "PBE0-D3(BJ)": 14.2, "r²SCAN-D4": 16.7, "LC-ωPBE-D3(BJ)": 11.6, "ωB97M-V in C-PCM": 4.7}, "energy_without_thermal_terms_by_ωB97M-V_kJ_per_mol": -63.1, "centre": "Si2", "centre's_charge": 0.93, "centre's_neighbours": [{"atoms": "Si2–Sb3", "group": "SbH₂, which leaves", "length_ang": 2.639, "bond_order": 0.89, "charge": 0.02}, {"atoms": "Si2–O1", "group": "OH", "length_ang": 1.794, "bond_order": 0.54, "charge": -0.98, "hydrogen_bonds_accepted": 0, "angle_from_the_leaving_atom": 93}, {"atoms": "Si2–O11", "group": "OH", "length_ang": 1.874, "bond_order": 0.46, "charge": -0.87, "hydrogen_bonds_accepted": 2, "angle_from_the_leaving_atom": 89}, {"atoms": "Si2–H14", "group": "H", "length_ang": 1.489, "bond_order": 0.87, "charge": -0.22, "angle_from_the_leaving_atom": 118}, {"atoms": "Si2–H15", "group": "H", "length_ang": 1.498, "bond_order": 0.87, "charge": -0.22, "angle_from_the_leaving_atom": 119}]}, {"point": "saddle 4", "what": "Between the two ends of its descents, Si2–Sb3 breaks.", "unstable_mode_per_cm": "30i", "that_mode_mostly_changes": ["Si2–Sb3"], "free_energy_at_25_C_kJ_per_mol": {"ωB97M-V": -12.0, "PBE0-D3(BJ)": -2.0, "r²SCAN-D4": 0.7, "LC-ωPBE-D3(BJ)": -4.7, "ωB97M-V in C-PCM": -25.4}, "energy_without_thermal_terms_by_ωB97M-V_kJ_per_mol": -63.1, "note": "By ωB97M-V, with the thermal terms, it lies under a neighbouring minimum, and so is no barrier from that side.", "centre": "Si2", "centre's_charge": 1.22, "centre's_neighbours": [{"atoms": "Si2–Sb3", "group": "SbH₂, which leaves", "length_ang": 3.181, "bond_order": 0.39, "charge": -0.43}, {"atoms": "Si2–O1", "group": "OH", "length_ang": 1.68, "bond_order": 0.69, "charge": -0.88, "hydrogen_bonds_accepted": 1, "angle_from_the_leaving_atom": 83}, {"atoms": "Si2–O4", "group": "OH", "length_ang": 1.731, "bond_order": 0.6, "charge": -0.87, "hydrogen_bonds_accepted": 2, "angle_from_the_leaving_atom": 177}, {"atoms": "Si2–H14", "group": "H", "length_ang": 1.474, "bond_order": 0.87, "charge": -0.2, "angle_from_the_leaving_atom": 78}, {"atoms": "Si2–H15", "group": "H", "length_ang": 1.471, "bond_order": 0.88, "charge": -0.19, "angle_from_the_leaving_atom": 83}]}, "intermediate 1", "saddle 2", "the products' complex"], "barrier_at_25_C_kJ_per_mol": {"ωB97M-V": 60.2, "PBE0-D3(BJ)": 61.3, "r²SCAN-D4": 61.7, "LC-ωPBE-D3(BJ)": 61.3, "ωB97M-V in C-PCM": 57.9}}, "net_reaction": {"about": "That bond's reaction with the neutral reagent, between separate molecules in the continuum with no explicit water, each at 1 mol/L but for water, which is pure. Against eight measured equilibria, ωB97M-V's net reactions are 28 kJ/mol (109%) too favourable for the four in which HF replaces a borate's OH, and 6 (47%) off on average for the rest.", "smiles": "O + O[SiH2][SbH2] >> O[SiH2]O + [SbH3]", "free_energy_at_25_C_kJ_per_mol": {"ωB97M-V": -86.1, "PBE0-D3(BJ)": -68.7, "r²SCAN-D4": -81.3, "LC-ωPBE-D3(BJ)": -77.3, "CCSD(T)": -81.2, "ωB97M-V in C-PCM": -90.2}, "energy_without_thermal_terms_by_ωB97M-V_kJ_per_mol": -68.7}, "other_saddles_or_held_points": {"about": "These are the structures' own B3LYP-D4 energies, with no thermal terms, above the reactants' complex. None is on the paths above.", "list": [{"between": ["intermediate 1", "an intermediate with the bond broken and a new group on the centre"], "is_a_saddle": true, "energy_kJ_per_mol": 43.1, "changing_bonds_ang": ["O–H 1.18", "O–H 1.24", "O–H 1.58"]}, {"between": ["the reactants' complex", "an intermediate with the bond broken and a new group on the centre"], "is_a_saddle": true, "energy_kJ_per_mol": 81.3, "changing_bonds_ang": ["Si–Sb 3.54", "Si–O 1.85"]}]}, "starts_in_the_search": 7523, "series": ["SiH₂(OH) bound to a dopant, in which what changes is the group that leaves", "SiH₂(OH)–SbH₂ with each etchant"], "structures_ang": {"the separate cluster": ["O -0.702 0.194 1.533", "Si -0.836 0.371 -0.122", "Sb 1.322 -0.188 -1.454", "H -0.374 -0.653 1.872", "H -1.944 -0.478 -0.640", "H -1.207 1.795 -0.306", "H 2.279 0.631 -0.284", "H 1.463 -1.673 -0.599"], "the reactants' complex": ["O 1.988 -0.847 0.560", "Si 1.587 -1.892 1.719", "Sb 0.128 -0.733 3.557", "O 1.671 -1.011 -2.044", "C -1.488 0.980 -1.732", "N -2.201 0.309 -0.597", "C -1.533 -0.997 -0.292", "C -2.149 1.190 0.614", "C -3.630 0.062 -0.976", "O 2.256 1.754 -1.993", "O 1.520 1.734 0.735", "O 4.502 -0.135 0.010", "H 2.197 2.092 1.326", "H 0.761 -3.034 1.210", "H 2.783 -2.515 2.369", "H 0.311 -2.076 4.621", "H 1.507 0.039 4.241", "H 1.739 -1.017 -1.041", "H -1.996 1.927 -1.950", "H -1.523 0.317 -2.605", "H -0.450 1.161 -1.434", "H -1.592 -1.635 -1.182", "H -2.050 -1.466 0.553", "H -0.486 -0.799 -0.038", "H -2.634 2.143 0.372", "H -1.099 1.351 0.882", "H -2.677 0.688 1.433", "H -4.132 -0.433 -0.136", "H -3.649 -0.579 -1.864", "H -4.105 1.027 -1.190", "H 0.730 -1.138 -2.234", "H 2.024 1.884 -1.047", "H 1.682 0.741 0.728", "H 2.061 0.800 -2.134", "H 4.374 0.532 -0.681", "H 3.574 -0.424 0.241"], "saddle 1": ["O 1.346 0.911 0.096", "Si 2.790 0.199 -0.343", "Sb 3.162 -0.787 2.140", "O 2.382 0.945 -2.277", "C -2.200 0.031 0.188", "N -1.721 -1.383 0.055", "C -2.894 -2.315 0.098", "C -1.002 -1.547 -1.251", "C -0.785 -1.703 1.182", "O 0.189 2.083 2.220", "O -0.799 3.649 -0.032", "O 0.232 2.051 -2.002", "H 0.811 1.346 -0.635", "H 2.823 -1.120 -1.024", "H 4.015 1.026 -0.442", "H 4.823 -1.171 1.861", "H 3.599 0.734 2.827", "H 2.363 0.241 -2.942", "H -1.332 0.697 0.155", "H -2.879 0.248 -0.645", "H -2.723 0.132 1.145", "H -2.525 -3.343 -0.001", "H -3.407 -2.184 1.059", "H -3.567 -2.067 -0.731", "H -1.697 -1.308 -2.064", "H -0.659 -2.585 -1.331", "H -0.149 -0.860 -1.264", "H -1.323 -1.571 2.128", "H -0.451 -2.741 1.073", "H 0.069 -1.019 1.128", "H 0.849 2.576 2.729", "H 0.708 1.598 1.530", "H -0.436 3.091 -0.768", "H -0.513 3.187 0.782", "H -0.482 1.501 -2.357", "H 1.382 1.454 -2.288"], "intermediate 1": ["O 0.812 1.249 2.202", "Si 1.652 -0.128 2.501", "Sb 2.267 -2.047 -1.492", "O -1.850 1.040 2.597", "C -0.260 0.783 -3.225", "N -0.462 1.436 -1.891", "C -1.041 0.443 -0.928", "C 0.856 1.926 -1.370", "C -1.402 2.594 -2.040", "O -1.768 -1.542 1.677", "O 1.033 -1.443 1.702", "O 0.900 -4.030 2.793", "H -0.167 1.243 2.384", "H 1.581 -0.487 3.936", "H 3.038 0.133 2.061", "H 0.797 -2.733 -2.092", "H 2.895 -3.633 -1.185", "H -2.106 1.065 3.532", "H 0.435 -0.056 -3.102", "H 0.156 1.525 -3.917", "H -1.231 0.425 -3.587", "H -0.336 -0.389 -0.821", "H -1.998 0.088 -1.328", "H -1.189 0.941 0.035", "H 1.271 2.639 -2.091", "H 0.688 2.410 -0.402", "H 1.523 1.064 -1.253", "H -2.358 2.219 -2.424", "H -1.540 3.057 -1.056", "H -0.962 3.312 -2.742", "H -2.054 -2.242 2.284", "H -1.943 0.092 2.326", "H -0.787 -1.607 1.658", "H 1.365 -1.618 0.758", "H 1.219 -4.605 2.081", "H 0.963 -3.125 2.418"], "saddle 2": ["O 0.572 1.325 2.279", "Si 1.547 -0.009 2.366", "Sb 2.009 -2.256 -1.279", "O -2.083 0.860 2.717", "C -0.221 0.741 -3.178", "N -0.402 1.433 -1.861", "C -1.117 0.520 -0.909", "C 0.941 1.790 -1.297", "C -1.208 2.680 -2.058", "O -1.749 -1.623 1.638", "O 0.915 -1.330 1.662", "O 1.352 -3.880 2.499", "H -0.389 1.206 2.494", "H 1.833 -0.305 3.799", "H 2.808 0.408 1.697", "H 0.469 -2.820 -1.814", "H 2.416 -3.837 -0.706", "H -2.322 0.794 3.654", "H 0.378 -0.163 -3.018", "H 0.295 1.425 -3.862", "H -1.210 0.480 -3.572", "H -0.511 -0.382 -0.772", "H -2.093 0.266 -1.339", "H -1.240 1.041 0.045", "H 1.455 2.443 -2.012", "H 0.792 2.305 -0.342", "H 1.510 0.865 -1.145", "H -2.184 2.402 -2.473", "H -1.332 3.171 -1.085", "H -0.671 3.337 -2.752", "H -1.964 -2.373 2.212", "H -2.079 -0.074 2.383", "H -0.752 -1.567 1.643", "H 1.348 -1.659 0.455", "H 1.691 -4.279 1.683", "H 1.196 -2.935 2.247"], "the products' complex": ["O -1.383 1.986 0.784", "Si -2.855 1.501 0.163", "Sb -0.193 1.542 -3.198", "O -2.342 -1.442 2.186", "C 2.084 0.753 0.301", "N 1.944 -0.718 0.045", "C 2.519 -1.048 -1.300", "C 2.680 -1.480 1.105", "C 0.493 -1.094 0.073", "O -3.049 -0.085 0.083", "O -0.783 0.591 3.104", "O -2.425 -1.403 -2.112", "H -1.127 1.563 1.639", "H -2.889 2.166 -1.174", "H -3.918 2.133 1.010", "H 1.347 1.682 -3.950", "H 0.206 2.749 -2.047", "H -3.143 -1.634 2.697", "H 1.536 1.296 -0.477", "H 1.662 0.975 1.287", "H 3.149 1.011 0.272", "H 1.967 -0.487 -2.061", "H 2.411 -2.126 -1.468", "H 3.578 -0.763 -1.306", "H 2.247 -1.226 2.079", "H 2.568 -2.552 0.904", "H 3.738 -1.193 1.070", "H 0.091 -0.852 1.061", "H -0.029 -0.521 -0.700", "H 0.408 -2.168 -0.124", "H -2.661 -0.936 1.363", "H -2.655 -0.890 -1.276", "H -1.172 0.983 3.901", "H -1.359 -0.189 2.890", "H -1.777 -0.837 -2.561", "H -0.869 2.711 -4.264"], "saddle 3": ["O -0.783 -2.504 1.307", "Si -1.424 -3.091 -0.116", "Sb -1.085 -1.674 -2.261", "O -2.971 -1.150 0.156", "C 2.610 0.103 -1.326", "N 2.110 0.957 -0.199", "C 1.293 2.085 -0.754", "C 3.275 1.509 0.565", "C 1.259 0.126 0.714", "O -2.529 1.283 -0.570", "O -1.630 2.192 1.823", "O -2.307 -0.503 2.551", "H -1.243 -1.756 1.750", "H -0.484 -4.254 -0.294", "H -2.749 -3.753 -0.003", "H -2.617 -2.148 -2.880", "H -0.300 -2.932 -3.154", "H -3.848 -1.482 -0.079", "H 1.745 -0.299 -1.867", "H 3.222 0.725 -1.989", "H 3.208 -0.713 -0.904", "H 1.931 2.685 -1.414", "H 0.927 2.694 0.081", "H 0.452 1.660 -1.314", "H 3.891 2.103 -0.121", "H 3.853 0.670 0.970", "H 2.891 2.137 1.377", "H 0.389 -0.227 0.151", "H 0.938 0.749 1.556", "H 1.853 -0.722 1.070", "H -1.850 1.232 -1.260", "H -2.728 0.303 -0.330", "H -0.681 2.375 1.760", "H -1.899 1.920 0.906", "H -2.721 -0.719 1.646", "H -1.996 0.420 2.447"], "intermediate 2": ["O -1.265 2.796 -0.590", "Si -0.175 1.991 -1.766", "Sb -1.980 0.190 -2.444", "O 3.070 -0.964 -0.164", "C -2.029 -0.051 1.689", "N -0.781 -0.794 2.060", "C 0.321 0.186 2.330", "C -0.383 -1.692 0.928", "C -1.033 -1.616 3.287", "O 1.389 -1.481 -2.264", "O 1.073 1.103 -2.844", "O 3.635 1.275 -1.884", "H -2.056 3.176 -0.999", "H 0.745 1.675 -0.640", "H -0.016 3.218 -2.611", "H -1.736 0.379 -4.140", "H -3.308 1.289 -2.475", "H 2.540 -0.627 0.574", "H -2.313 0.593 2.530", "H -1.824 0.554 0.799", "H -2.820 -0.781 1.482", "H 0.011 0.840 3.153", "H 1.223 -0.374 2.604", "H 0.495 0.769 1.418", "H -0.212 -1.075 0.040", "H -1.196 -2.403 0.745", "H 0.535 -2.221 1.209", "H -0.112 -2.156 3.540", "H -1.843 -2.323 3.073", "H -1.318 -0.943 4.104", "H 2.408 -1.223 -0.853", "H 0.509 -1.832 -2.061", "H 0.911 1.214 -3.793", "H 1.230 -0.526 -2.521", "H 2.733 1.280 -2.292", "H 3.572 0.554 -1.224"], "saddle 4": ["O 0.712 0.396 -1.756", "Si 0.504 -1.265 -1.610", "Sb 3.508 -1.154 -0.571", "O -1.142 -1.390 -2.132", "C -0.703 1.552 3.693", "N -0.450 0.835 2.401", "C -1.242 -0.437 2.373", "C 1.011 0.518 2.285", "C -0.866 1.708 1.256", "O 2.351 2.358 -0.666", "O -1.845 0.128 -4.379", "O -1.976 -3.460 -3.789", "H -0.060 0.853 -2.128", "H 0.379 -1.794 -0.240", "H 1.096 -2.092 -2.673", "H 3.679 -2.878 -0.512", "H 4.355 -1.112 -2.083", "H -1.818 -1.204 -1.461", "H -0.394 0.901 4.519", "H -0.118 2.479 3.697", "H -1.775 1.776 3.763", "H -2.305 -0.187 2.465", "H -1.049 -0.946 1.422", "H -0.921 -1.065 3.213", "H 1.298 -0.116 3.132", "H 1.573 1.458 2.301", "H 1.183 -0.008 1.339", "H -0.663 1.175 0.321", "H -0.283 2.635 1.296", "H -1.937 1.922 1.353", "H 1.807 1.619 -1.020", "H 3.081 1.915 -0.207", "H -1.546 1.028 -4.184", "H -1.606 -0.390 -3.579", "H -2.161 -3.028 -4.636", "H -1.679 -2.728 -3.202"]}, "run_times": ["search by a learned potential (OrbMol-v2) plus a model of solvation (36 atoms): 903 s on 32 vCPUs (AMD EPYC).", "convergence of saddles, with the descents to their ends, by B3LYP-D4 in C-PCM water, in PySCF, 8 runs (36 atoms): 1,131 to 2,826 s each on 16 vCPUs (AMD EPYC, Intel Xeon).", "relaxation of the lowest candidates by B3LYP-D4 in C-PCM water, in PySCF, 5 runs (36 atoms): 351 to 2,296 s each on 16 vCPUs (AMD EPYC).", "vibrations by B3LYP-D4 in C-PCM water, in PySCF, 8 runs (36 atoms): 895 to 1,155 s each on 32 vCPUs (AMD EPYC, Intel Xeon).", "def2-TZVPD single points in PySCF, in four functionals in SMD water, and in ωB97M-V also in C-PCM and a vacuum, 11 runs (36 atoms): 971 to 1,410 s each on 8 vCPUs (AMD EPYC, Intel Xeon).", "search by a learned potential (OrbMol-v2) plus a model of solvation, 4 runs (3 to 8 atoms): 10 to 135 s each on 4 vCPUs (AMD EPYC).", "relaxation of the lowest candidates by B3LYP-D4 in C-PCM water, in PySCF, 4 runs (3 to 8 atoms): 12 to 67 s each on 4 vCPUs (AMD EPYC).", "vibrations by B3LYP-D4 in C-PCM water, in PySCF, 4 runs (3 to 8 atoms): 7 to 80 s each on 4 vCPUs (AMD EPYC).", "search by a learned potential (OrbMol-v2) plus a model of solvation (28 atoms): 2,044 s on 16 vCPUs (AMD EPYC).", "relaxation of the lowest candidates by B3LYP-D4 in C-PCM water, in PySCF (28 atoms): 419 s on 8 vCPUs (AMD EPYC).", "vibrations by B3LYP-D4 in C-PCM water, in PySCF (28 atoms): 659 s on 16 vCPUs (AMD EPYC).", "def2-TZVPD single points in PySCF, in four functionals in SMD water, and in ωB97M-V also in C-PCM and a vacuum, 5 runs (3 to 28 atoms): 18 to 758 s each on 4 vCPUs (AMD EPYC, Intel Xeon)."]}